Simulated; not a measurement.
{"formula": "BaPt2S3", "space_group": "P4_12_12", "property": "refractive index and optical absorption", "method": {"name": "r²SCAN by independent particles, moved to HSE06's gap, without excitons, local fields, phonons or spin–orbit coupling", "program": "dft", "known_error": "In our tests on 54 crystals with direct gaps over 1.2 eV, it missed the refractive index measured below the gap by 3% on average, while Abbe numbers were about a quarter too high, and absorption near the edge was often only half the measured."}, "notes": ["If p, d or f levels of Pt form a band edge, spin–orbit coupling mixes them, which can brighten a weak or forbidden transition, though not one that parity forbids, and can shrink the spread between polarisations.", "The onsets share the error of HSE06's gap. In our tests on nine compounds of Pd, Pt or Ir without moments, none an oxide, fluoride or chloride, HSE06 missed the measured gap by 0.3 eV on average, either way.", "Coordinates of k are in the reciprocal axes of the conventional cell.", "The remaining notes are on the crystal's structure and ground state.", "The gap in r²SCAN is typically 20 to 30% too narrow, by our tests."], "caution": "Some of these results are doubtful; see the notes after them.", "structure": {"cell": {"a": 6.815, "c": 12.387}, "sites": [["Ba", "4a", 0.1768, 0.1768, 0], ["Pt", "8b", 0.0062, 0.25, 0.3749], ["S", "4a", 0.7444, 0.7444, 0], ["S", "8b", 0.165, 0.256, 0.7461]], "relaxed_in": "r²SCAN", "starting_structure": "a measured one from the Crystallography Open Database"}, "values": {"refractive_index_at_long_wavelengths": 2.71, "electronic_permittivity": 7.35, "refractive_index_at_589_nm": 3.0, "refractive_index_at_589_nm_by_polarisation": {"across c": 2.82, "along c": 3.32}, "birefringence_at_long_wavelengths": 0.299, "birefringence_at_589_nm": 0.501, "abbe_number": null, "onset_of_direct_absorption_at_1_per_μm_eV": 2.41, "onset_above_band_gap_eV": 0.34, "onset_of_direct_absorption_at_10_per_μm_eV": 2.94, "direct_absorption_at_589_nm_per_μm": 0, "efficiency_of_an_ideal_solar_cell_0.5_μm_thick_by_direct_absorption_percent": 12.1}, "ground_state": {"method": "r²SCAN", "program": "dft", "energy_above_hull_meV_per_atom": 0, "magnetic_order": "none"}, "notes_on_the_results": {"notes": ["Every transition is moved up by 0.74 eV, which makes the least direct gap 2.28 eV, as in HSE06. The band gap in HSE06 is 2.07 eV, and without phonons nothing is absorbed between the two.", "The transition across r²SCAN's least direct gap, at a point near k = (0.4, 0, 0), is forbidden or nearly so: its Kane energy 2|p|²/m is under 0.01 eV. The first transition at that point whose mean Kane energy is 1 eV or more lies 0.70 eV higher.", "Some polarisation reaches 1 per μm at 2.36 eV, and at 2.66 eV all of them do, a spread of 0.31 eV. By axis, it is first reached at 2.66 eV across c and 2.36 eV along c.", "Up to 9 eV, the mean ε₂, smoothed, has peaks of 9.2 at 4.3 eV and 6.9 at 7.1 eV.", "The mean index rises by 0.3400 from 656 to 486 nm, for an Abbe number of 5.9, which doesn't count, since the crystal absorbs at or near those wavelengths.", "Sunlight (AM1.5G) offers 13.0 mA/cm² above the band gap of 2.07 eV, of which a film 500 nm thick on a mirror, with no reflection at its front, absorbs 7.4 by direct transitions. With only the radiative loss of a perfect absorber with that gap, a film's efficiency would be 12.1%.", "Spin–orbit coupling, which is left out, narrows the least direct gap by 0.08 eV, and may move the onsets by as much."]}, "run_times": {"this_property": ["HSE06 single point with band energies (24 atoms, 32 k-points, bands at 3 k-points): 64 s on 32 vCPUs (AMD EPYC).", "r²SCAN single point with independent-particle optics, 2 runs (24 atoms, 36 k-points): 70 s (1 k-point for the optics, 101 empty bands) and 22 min (166 empty bands) on 4 vCPUs (AMD EPYC).", "Together these used 2.1 vCPU-hours."]}}